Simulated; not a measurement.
{"material": "amorphous SiO₂/largely crystalline HfO₂ with an oxide layer of 75% Sn and 25% Ce", "family": "dipole layers between amorphous silica and largely crystalline hafnia", "design": {"dopant": "Sn", "codopant": "Ce", "share": 25}, "added_cations_1e14_per_cm2": {"Ce": 1.81, "Sn": 5.44}, "method": "Learned potentials made this structure. NEP89 quenched the two films, and PET-MAD relaxed them, and then, with every mass set to 25 u, melted the middle of the stack at 5000 K, held it at 3200 K for 4.5 ps, cooled it to 1400 K in 9 ps and then to 100 K, and relaxed it. r²SCAN at 500 eV (PAW, Γ point, dipole correction) then relaxed it for up to 12 steps, towards 0.12 eV/Å. Atoms tagged 0 stayed where the potentials put them, and those tagged 2 moved as one body. The undoped stacks' and crystalline oxides' values were calculated beforehand in the DFT code, with the same PAW files. A threshold shift is the vacuum step of a blank, which is the same stack with a layer of HfO₂, less this stack's.", "check_against_measurements": "This method missed its check: for six elements, differences between mean shifts were 0.32 V off, where 0.25 was allowed and predicting no change gives 0.44. That supports a large change's direction, and not its size. The other quantities are unchecked. No measured shift was compared for Ce. No measured shift was compared for Sn.", "limits": "There is no silicon channel, gate metal or fixed charge, and the layer was put at the interface by hand. The potentials have no explicit long-range electrostatics. PET-MAD's energies favour large dipoles more than r²SCAN's do, so it probably exaggerates differences between layers. The slab's free faces can set its gap. The melt's height is fixed by an assumed volume for each oxide, which the added thickness mostly repeats.", "note": "This is one small glass. Its step scatters from glass to glass by 0.6 to 1.2 V, depending on the layer, so only the mean of many is a prediction. A state's shares are as the DFT code divides it among the atoms, and another division would give other shares.", "zero_of_the_shifts": "The blank only adds HfO₂ to HfO₂, which should shift nothing, yet its vacuum step lies 0.26 ± 0.05 V from that of the stack with no layer, for an unknown cause. So the zero of these shifts is unsure by about that much, and those from the blank were mostly more negative than the measured ones. This layer's mean shift is negative from the blank and positive from the stack with no layer, so the calculation doesn't show which way it moves a threshold.", "threshold_shift_of_all_cells_V": {"mean": -0.17, "standard_error": 0.061, "cells": 120, "mean_from_the_stack_with_no_layer": 0.108}, "r2SCAN": {"vacuum_step_hafnia_less_silica_eV": -1.217, "slab_gap_eV": 1.771, "highest_filled_state_shares": {"Si": 0.0, "O": 0.9, "Hf": 0.02, "Sn": 0.0, "Ce": 0.07}, "lowest_empty_state_shares": {"Si": 0.0, "O": 0.03, "Hf": 0.0, "Sn": 0.0, "Ce": 0.96}, "threshold_shift_V": 0.256, "largest_force_left_eV_per_angstrom": 0.056, "dopants": {"Ce": {"effective_coordination_number": 3.98, "oxygen_bond_angstrom": 2.169, "share_of_its_oxygens_on_Si": 0.12, "share_of_its_oxygens_on_Hf": 0.62}, "Sn": {"effective_coordination_number": 4.43, "oxygen_bond_angstrom": 1.996, "share_of_its_oxygens_on_Si": 0.33, "share_of_its_oxygens_on_Hf": 0.54}}, "Si_O_Si_bridges": 42, "oxygens_on_one_Si": 12, "O_O_bonds": 0}, "structure_from_the_learned_potentials": {"cell_angstrom": [10.5, 10.5, 29.0], "elements": "Si O Si O O Si Si O Si O O O O Si O Si O O O O Si O Si O O Si Si Si O O O O Si O O Si O O O Si O O O Si O Si O O O O O O O Si Si O O O O O O O Si Si Si O Si O O Si O O Hf Hf Hf Hf Hf O O O Hf Hf O Hf Hf O O O O O O Hf O O O O O O Hf Hf O Hf O O O O O O Hf O O O Hf O Hf O Hf Hf O O O O O Hf O Hf O O O O O Hf Hf O Hf Hf O O O O O O O O O O O O Sn O O Sn Sn Sn Sn O O O O O Sn O O O Ce O Ce O", "tags": "111100101001000000000101111000010101001010100010101100110001111111110011222122222111221121121212111112121112121222121121221212121221122121112122111111111111111111111111", "positions_angstrom": [[7.194, 4.772, 9.045], [3.601, 4.365, 11.13], [9.585, 4.041, 11.117], [9.975, 8.84, 10.142], [0.617, 8.298, 5.704], [5.634, 7.336, 8.385], [5.196, 4.108, 11.174], [6.863, 6.361, 8.834], [9.664, 6.288, 16.049], [8.092, 10.269, 7.78], [0.619, 5.64, 5.84], [4.943, 7.862, 9.749], [3.835, 1.949, 5.214], [0.667, 4.243, 6.67], [4.625, 6.351, 7.559], [8.202, 0.136, 6.186], [4.425, 3.103, 7.455], [7.179, 9.641, 5.374], [0.771, 4.534, 8.268], [8.822, 2.155, 8.415], [4.677, 1.736, 8.294], [5.901, 4.018, 9.721], [8.435, 2.931, 7.048], [2.105, 9.204, 9.945], [5.098, 2.577, 11.9], [2.114, 4.94, 11.396], [3.929, 1.482, 11.253], [1.352, 7.004, 6.3], [7.817, 1.752, 6.063], [5.42, 7.312, 5.212], [9.778, 3.491, 6.348], [8.15, 7.222, 11.575], [3.579, 0.453, 5.857], [9.198, 4.754, 12.507], [2.006, 3.444, 6.237], [6.882, 6.624, 12.465], [9.753, 10.49, 5.706], [1.272, 7.04, 7.933], [7.414, 5.944, 13.874], [5.799, 8.831, 5.779], [6.037, 5.317, 11.859], [2.869, 7.014, 5.751], [4.529, 10.487, 11.369], [7.788, 0.97, 8.829], [6.238, 1.427, 8.618], [0.658, 9.84, 6.202], [8.493, 4.485, 9.974], [2.009, 0.063, 5.647], [0.196, 7.585, 12.404], [0.725, 9.852, 7.811], [8.194, 0.51, 10.341], [10.121, 6.368, 10.002], [3.978, 0.544, 7.435], [3.627, 3.347, 6.06], [9.717, 7.537, 11.107], [0.316, 0.727, 9.948], [5.976, 8.555, 7.372], [4.214, 4.76, 5.461], [7.401, 4.099, 7.571], [2.075, 5.21, 13.025], [8.514, 7.321, 16.466], [3.857, 1.875, 9.683], [8.319, 4.569, 13.86], [0.924, 5.976, 9.105], [9.637, 0.95, 11.054], [2.481, 1.631, 11.956], [0.676, 9.734, 9.434], [0.368, 7.082, 15.362], [4.566, 9.791, 5.296], [4.319, 6.324, 5.956], [10.199, 0.37, 12.469], [2.112, 6.114, 10.244], [6.822, 4.425, 22.256], [9.41, 2.672, 23.354], [4.159, 9.674, 23.347], [2.64, 4.467, 18.283], [9.412, 9.672, 23.352], [8.263, 0.925, 23.78], [5.413, 6.173, 21.771], [2.692, 6.174, 21.967], [1.576, 4.425, 22.258], [5.246, 6.21, 19.606], [3.897, 2.916, 17.951], [0.033, 2.656, 19.655], [9.409, 6.171, 23.354], [5.454, 4.428, 23.731], [9.154, 2.557, 17.723], [1.22, 2.827, 17.932], [0.203, 7.927, 23.72], [4.158, 0.782, 19.287], [4.727, 4.457, 14.824], [1.576, 7.925, 22.251], [4.093, 9.531, 16.879], [8.262, 4.425, 23.782], [5.31, 10.416, 14.161], [0.202, 4.42, 23.728], [1.422, 4.351, 20.049], [1.296, 0.932, 20.081], [4.719, 8.553, 14.325], [2.916, 7.898, 17.413], [4.13, 7.967, 19.172], [6.825, 7.92, 22.252], [4.051, 4.544, 19.822], [2.689, 2.677, 21.97], [6.713, 2.603, 18.415], [6.719, 6.226, 18.177], [6.531, 0.861, 20.182], [0.164, 2.667, 21.772], [5.115, 2.676, 19.616], [7.944, 6.171, 21.96], [6.548, 7.936, 20.113], [5.41, 2.683, 21.771], [6.826, 0.925, 22.252], [2.689, 9.676, 21.959], [0.194, 6.109, 19.615], [5.452, 0.926, 23.719], [7.87, 8.042, 18.22], [5.291, 9.635, 19.634], [8.263, 7.918, 23.78], [9.377, 4.375, 19.732], [7.938, 2.676, 21.966], [3.012, 7.928, 23.778], [9.252, 9.718, 18.437], [4.16, 2.676, 23.357], [7.115, 4.374, 16.463], [1.573, 0.924, 22.253], [1.153, 7.928, 20.199], [3.012, 0.923, 23.778], [5.705, 7.524, 15.673], [0.161, 9.676, 21.767], [5.453, 7.925, 23.723], [7.929, 0.926, 18.648], [7.812, 4.328, 18.392], [3.012, 4.428, 23.788], [4.161, 6.175, 23.356], [0.002, 3.405, 16.369], [5.412, 9.67, 21.764], [2.97, 7.679, 15.296], [1.724, 6.355, 18.242], [6.562, 4.48, 20.072], [0.168, 6.17, 21.773], [6.698, 9.761, 18.172], [0.203, 0.92, 23.726], [7.935, 9.672, 21.97], [9.139, 7.235, 19.408], [9.418, 4.89, 15.083], [9.361, 2.494, 11.343], [4.168, 5.865, 17.542], [0.45, 9.682, 19.532], [3.173, 8.192, 12.759], [5.231, 1.503, 16.317], [3.706, 8.762, 10.93], [1.294, 1.108, 13.495], [1.416, 8.02, 13.938], [2.81, 4.118, 14.527], [1.642, 9.942, 14.465], [0.35, 2.342, 14.777], [9.894, 5.31, 17.394], [0.74, 4.149, 10.995], [7.533, 3.184, 13.978], [5.702, 5.66, 16.176], [1.811, 4.481, 16.161], [9.181, 1.251, 20.053], [3.036, 2.137, 14.54], [5.659, 2.002, 14.467], [5.818, 7.778, 12.805], [3.293, 0.88, 17.171], [1.722, 9.446, 17.927]]}, "structure_after_r2SCAN": {"cell_angstrom": [10.5, 10.5, 29.0], "elements": "Si O Si O O Si Si O Si O O O O Si O Si O O O O Si O Si O O Si Si Si O O O O Si O O Si O O O Si O O O Si O Si O O O O O O O Si Si O O O O O O O Si Si Si O Si O O Si O O Hf Hf Hf Hf Hf O O O Hf Hf O Hf Hf O O O O O O Hf O O O O O O Hf Hf O Hf O O O O O O Hf O O O Hf O Hf O Hf Hf O O O O O Hf O Hf O O O O O Hf Hf O Hf Hf O O O O O O O O O O O O Sn O O Sn Sn Sn Sn O O O O O Sn O O O Ce O Ce O", "tags": "111100101001000000000101111000010101001010100010101100110001111111110011222122222111221121121212111112121112121222121121221212121221122121112122111111111111111111111111", "positions_angstrom": [[7.196, 4.778, 9.021], [3.594, 4.385, 11.044], [9.614, 4.064, 11.024], [9.979, 8.874, 10.089], [0.617, 8.298, 5.704], [5.634, 7.336, 8.385], [5.189, 4.176, 11.109], [6.863, 6.361, 8.834], [9.687, 6.433, 15.82], [8.092, 10.269, 7.78], [0.619, 5.64, 5.84], [4.965, 7.87, 9.74], [3.835, 1.949, 5.214], [0.667, 4.243, 6.67], [4.625, 6.351, 7.559], [8.202, 0.136, 6.186], [4.425, 3.103, 7.455], [7.179, 9.641, 5.374], [0.771, 4.534, 8.268], [8.822, 2.155, 8.415], [4.677, 1.736, 8.294], [5.916, 4.008, 9.686], [8.435, 2.931, 7.048], [2.118, 9.282, 9.94], [5.11, 2.65, 11.857], [2.116, 4.967, 11.307], [3.956, 1.544, 11.208], [1.352, 7.004, 6.3], [7.817, 1.752, 6.063], [5.42, 7.312, 5.212], [9.778, 3.491, 6.348], [8.1, 7.327, 11.456], [3.579, 0.453, 5.857], [9.222, 4.916, 12.326], [2.006, 3.444, 6.237], [6.815, 6.761, 12.329], [9.753, 10.49, 5.706], [1.272, 7.04, 7.933], [7.371, 6.039, 13.714], [5.799, 8.831, 5.779], [5.985, 5.438, 11.735], [2.869, 7.014, 5.751], [4.577, 10.562, 11.268], [7.788, 0.97, 8.829], [6.238, 1.427, 8.618], [0.658, 9.84, 6.202], [8.521, 4.463, 9.886], [2.009, 0.063, 5.647], [0.143, 7.604, 12.336], [0.725, 9.852, 7.811], [8.186, 0.539, 10.348], [10.091, 6.385, 9.95], [3.978, 0.544, 7.435], [3.627, 3.347, 6.06], [9.681, 7.57, 11.029], [0.308, 0.775, 9.916], [5.976, 8.555, 7.372], [4.214, 4.76, 5.461], [7.401, 4.099, 7.571], [2.074, 5.275, 12.916], [8.482, 7.426, 16.122], [3.837, 1.937, 9.653], [8.345, 4.716, 13.668], [0.906, 5.982, 9.081], [9.633, 0.985, 11.025], [2.515, 1.71, 11.914], [0.683, 9.776, 9.42], [0.429, 7.28, 15.292], [4.566, 9.791, 5.296], [4.319, 6.324, 5.956], [10.194, 0.349, 12.413], [2.097, 6.165, 10.203], [6.757, 4.551, 21.857], [9.344, 2.798, 22.956], [4.094, 9.8, 22.948], [2.605, 4.567, 17.949], [9.346, 9.798, 22.953], [8.197, 1.052, 23.381], [5.348, 6.299, 21.373], [2.626, 6.3, 21.568], [1.51, 4.551, 21.86], [5.195, 6.313, 19.218], [3.872, 3.04, 17.551], [-0.026, 2.76, 19.284], [9.343, 6.297, 22.955], [5.388, 4.554, 23.332], [9.116, 2.674, 17.359], [1.187, 2.926, 17.59], [0.137, 8.053, 23.322], [4.114, 0.878, 18.852], [4.791, 4.527, 14.527], [1.51, 8.051, 21.852], [4.018, 9.594, 16.291], [8.196, 4.551, 23.384], [5.352, 10.579, 13.915], [0.137, 4.546, 23.33], [1.359, 4.468, 19.67], [1.252, 1.054, 19.692], [4.672, 8.74, 14.252], [2.834, 7.992, 17.092], [4.099, 8.111, 18.755], [6.759, 8.046, 21.854], [4.004, 4.638, 19.478], [2.623, 2.803, 21.572], [6.692, 2.754, 18.069], [6.694, 6.329, 17.811], [6.473, 0.985, 19.782], [0.099, 2.793, 21.374], [5.067, 2.779, 19.22], [7.878, 6.297, 21.562], [6.496, 8.058, 19.708], [5.344, 2.809, 21.372], [6.76, 1.051, 21.854], [2.623, 9.802, 21.56], [0.134, 6.228, 19.241], [5.386, 1.052, 23.321], [7.809, 8.175, 17.849], [5.258, 9.759, 19.262], [8.197, 8.044, 23.381], [9.317, 4.47, 19.411], [7.872, 2.803, 21.567], [2.947, 8.055, 23.379], [9.208, 9.83, 18.029], [4.094, 2.802, 22.958], [7.169, 4.498, 16.101], [1.508, 1.051, 21.854], [1.099, 8.066, 19.789], [2.947, 1.049, 23.379], [5.767, 7.676, 15.467], [0.096, 9.802, 21.368], [5.388, 8.051, 23.325], [7.876, 1.047, 18.252], [7.79, 4.466, 18.064], [2.946, 4.554, 23.389], [4.095, 6.301, 22.958], [-0.024, 3.53, 16.064], [5.346, 9.797, 21.365], [3.0, 7.587, 15.044], [1.717, 6.458, 17.914], [6.504, 4.63, 19.692], [0.102, 6.296, 21.375], [6.644, 9.89, 17.778], [0.137, 1.046, 23.328], [7.87, 9.798, 21.572], [9.081, 7.35, 19.018], [9.497, 5.077, 14.819], [9.395, 2.53, 11.36], [4.176, 5.938, 17.208], [0.398, 9.822, 19.139], [3.166, 8.294, 12.637], [5.336, 1.538, 16.104], [3.755, 8.842, 10.86], [1.295, 1.122, 13.371], [1.45, 8.042, 13.764], [2.882, 4.155, 14.344], [1.72, 9.969, 14.314], [0.34, 2.412, 14.528], [9.888, 5.44, 17.145], [0.766, 4.149, 10.901], [7.676, 3.274, 13.75], [5.738, 5.784, 15.849], [1.787, 4.612, 15.87], [9.132, 1.332, 19.658], [3.042, 2.173, 14.503], [5.829, 2.089, 14.275], [5.76, 7.913, 12.674], [3.283, 0.999, 16.731], [1.708, 9.598, 17.562]]}, "run_times": ["melt and quench of 2 cells with the learned potential PET-MAD, 64 runs (168 atoms): 2,030 to 7,468 s each on 4 vCPUs (AMD EPYC, Intel Xeon).", "r²SCAN relaxation, 128 runs (168 atoms): 374 to 7,427 s each on 16 vCPUs (AMD EPYC, Intel Xeon).", "HSE06 single point, 3 runs (168 atoms): 549 to 1,929 s each on 16 vCPUs (AMD EPYC, Intel Xeon)."]}